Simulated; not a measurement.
{"formula": "LaYMn4Ge4", "space_group": "P4/mmm", "property": "surface energy and work function", "of": {"face": "(0 0 1)", "termination": "half a plane of La, with Ge at 1.35 Å beneath it as cut"}, "method": {"name": "r²SCAN on a slab", "program": "dft", "known_error": "In our r²SCAN tests on four faces of Fe and Ni, work functions were 0.25 to 1.0 eV too low, and Fe's mean surface energy matched measurement; other magnets' are untested."}, "notes": ["The slab was started in the crystal's magnetic order, and no other was tried at the face.", "The surface stress is rough: in our test on one face of a metal, it went from 0.8 to 1.9 N/m with the mesh and the thickness.", "The moments are sizes, for each element's outermost atoms, however deep those lie. Each is within a sphere whose radius is about 0.4 of its atom's shortest bond, so a change in that bond at the face changes the value by that alone.", "The cut leaves half of one plane on each side, and a face that ends in a whole plane can have very different values.", "The cut breaks 23.2 La–Ge (3.23 Å), 23.2 La–Mn (3.50 Å) and 5.8 Ge–Ge (2.69 Å) bonds per nm², for the two new faces together.", "The slab is bare and stoichiometric. A learned potential (PET-OMat) chose its cut and starting positions, from which r²SCAN relaxed it. A reconstruction may have been missed, and no other thickness was tried.", "The remaining notes are on the crystal's structure and ground state.", "r²SCAN can give a metal moments that are too large, or that the real one lacks, and can choose the wrong order.", "r²SCAN's large moments on Mn made several metals' volumes over 5% too large in our tests."], "structure": {"cell": {"a": 4.155, "c": 10.949}, "sites": [["La", "1a", 0, 0, 0], ["Y", "1d", 0.5, 0.5, 0.5], ["Mn", "4i", 0, 0.5, 0.2572], ["Ge", "2g", 0, 0, 0.386], ["Ge", "2h", 0.5, 0.5, 0.123]], "relaxed_in": "r²SCAN", "starting_structure": "a guess, made by putting other elements into another crystal's structure, and relaxing or resizing it with learned potentials", "slab": {"atoms": 40, "thickness_A": 21.9, "surface_cell": {"a": 4.15, "b": 8.31, "gamma": 90.0}}}, "values": {"surface_energy_J_per_m2": 1.22, "work_function_eV": 2.44, "tensile_surface_stress_averaged_over_directions_N_per_m": 0.9, "outer_atoms_move_out_from_slab_middle_A": {"La": -0.28}, "moment_within_spheres_of_topmost_atoms_μB": {"Mn": {"least": 3.54, "greatest": 3.85}}, "their_moment_within_spheres_in_the_crystal_μB": {"Mn": 3.61}}, "ground_state": {"method": "r²SCAN", "program": "dft", "energy_above_hull_meV_per_atom": 0, "magnetic_order": "antiferromagnetic"}, "notes_on_the_results": {"notes": ["Another cut of this face gives 1.46 J/m², as the mean of its two sides."]}, "run_times": {"this_property": ["The learned potential PET-OMat, first guess at the structure, which DFT may not use (20 atoms): 7 s on 4 vCPUs (AMD EPYC).", "The learned potential PET-OMat, screening and relaxations of candidate slabs, 4 runs: from 29 s (at most 96 atoms, 1 face) to 2.3 min (at most 96 atoms, 8 faces) on 16 vCPUs (AMD EPYC), summing to 4.6 min.", "r²SCAN relaxation in a fixed cell, 4 runs (spin-polarised, cell with vacuum): from 1.9 min (20 atoms, 81 k-points, 5 steps) to 11 min (60 atoms, 18 k-points, 5 steps) on 16 vCPUs (Intel Xeon), summing to 21 min.", "r²SCAN single point, 8 runs (spin-polarised): from 92 s (20 atoms, 169 k-points, cell with vacuum) to 7.9 min (60 atoms, 39 k-points, cell with vacuum) on 16 vCPUs, summing to 29 min.", "Together these used 15 vCPU-hours.", "These runs were for 4 cuts of its faces together."]}}